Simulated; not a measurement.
{"molecule": "OsMe", "what": "The cross section and rate for the ionisation of methylosmium by electrons, with its polarisability, in the gas", "formula": "CH3Os", "ligands": {"Me": "methyl"}, "about": "Each species is calculated as one molecule in vacuum, in its lowest form found. Molecules are chosen to fill series, and some have never been made.", "series": ["The ions of MMe, in the gas", "The ions of OsX, in the gas", "The ions of OsMeₙ, in the gas"], "method": {"structure": "The lowest form found of the neutral, a quartet, from starts that the learned potential OrbMol-v2 proposed. It was relaxed in ωB97X-D3(BJ), in PySCF.", "cross_section": "The binary-encounter-Bethe (BEB) model of Kim and Rudd (Phys. Rev. A 50, 3954), a formula with no fitted constant, on the binding and kinetic energies of Hartree–Fock orbitals from PySCF 2.15.1. Those are in def2-TZVP. The level with the largest share (95%) of the orbital that ωB97X-D3(BJ)'s ion lacks is moved to ωB97M-V's vertical ionisation energy, as is any that lies above that, and the others keep Hartree–Fock's energies, which are often too deep. The rates depend strongly on those levels, so they're rougher than the peak. It's the total over all the ions that a collision gives, but leaves out excitation followed by autoionisation. Orbitals of like energies are listed together. Atoms beyond Ne have that basis uncontracted, and SBKJC core potentials, after Huo and Kim (Chem. Phys. Lett. 319, 576). Ionisation from those cores is left out.", "on_G₀W₀'s_levels": "The same sum, on ωB97X-D3(BJ)'s orbitals in that basis, with their binding energies from PySCF's G₀W₀ (density-fitted, by analytic continuation), and with no level moved. Each estimates a band of the photoelectron spectrum, without spin–orbit coupling, though beyond about 20 eV a real band often breaks up into satellites. Levels that DFT puts deeper than 40 eV only keep DFT's energies, and are marked so. A level's make-up is Löwdin's, in the free atoms' orbitals. Each spin has levels of its own, which only roughly stand for the ion's multiplets.", "dipole_and_polarisability": "ωB97M-V without its VV10 term, in PySCF, with all electrons in x2c-TZVPPall and diffuse functions. The polarisability is the electronic part alone, from the dipole in small static fields."}, "checks_against_measurements": ["On 1 measured peak cross section of a transition metal's compound, BEB on Hartree–Fock's levels is off by 0.30 Å² (2.0%), but that is too few to judge. BEB on G₀W₀'s levels is off by 9.7%.", "The rates, and the cross sections away from the peak, aren't checked.", "On 23 measured first photoelectron bands of transition metals' compounds (mostly closed shells), G₀W₀ is off by a mean of 0.25 eV (2.6%) and at most 0.7 eV, which passes the limit of 5% that was set beforehand. Their deeper levels aren't checked.", "On 16 measured polarisabilities (of hydrides, halides, three metallocenes and OsO4), ωB97M-V is off by a mean of 0.31 Å³ (3.6%), which passes the limit of 6% that was set beforehand, as do its trends. It had no case like this one, so this counts as unchecked."], "vertical_ionisation_energy_eV": {"ωB97M-V": 7.81, "PBE0-D3(BJ)": 7.64, "r²SCAN-D4": 7.76, "B2GP-PLYP-D3(BJ)": 7.79, "CCSD(T)": 7.78}, "Hartree–Fock_orbitals_[binding_eV,kinetic_eV,electrons]": [[6.6, 18.3, 1, "moved to the ionisation energy"], [8.7, 51.2, 1], [8.9, 24.9, 1], [10.9, 54.2, 1], [11.6, 54.2, 1], [12.0, 53.8, 2], [12.2, 35.7, 1], [13.0, 44.1, 1], [15.2, 25.8, 2], [15.7, 28.5, 2], [25.2, 34.2, 2], [58.5, 57.1, 3], [64.6, 55.8, 3], [104.4, 43.1, 1], [108.7, 42.1, 1], [305.2, 435.9, 2]], "BEB_cross_section_Å²": {"8 eV": 0.0312, "10 eV": 0.57, "12 eV": 1.27, "15 eV": 2.61, "20 eV": 4.8, "30 eV": 7.44, "50 eV": 9.23, "70 eV": 9.42, "100 eV": 8.99, "200 eV": 7.02, "500 eV": 4.1, "1000 eV": 2.48}, "its_peak": {"eV": 66, "Å²": 9.43}, "BEB_rate_coefficient_for_Maxwellian_electrons_m³_per_s": {"kT = 2 eV": {"value": 6.7e-16, "with_the_methods'_highest_and_lowest_ionisation_energies": [6.7e-16, 7.2e-16]}, "kT = 3 eV": {"value": 3.9e-15, "with_the_methods'_highest_and_lowest_ionisation_energies": [3.9e-15, 4.1e-15]}, "kT = 5 eV": {"value": 1.9e-14, "with_the_methods'_highest_and_lowest_ionisation_energies": [1.9e-14, 2e-14]}, "kT = 10 eV": {"value": 8.1e-14, "with_the_methods'_highest_and_lowest_ionisation_energies": [8.1e-14, 8.2e-14]}}, "on_G₀W₀'s_levels": {"G₀W₀_levels_[binding_eV,kinetic_eV,electrons,make-up]": [[7.2, 24.2, 1, "64% Os 6s, 32% Os 5d"], [7.3, 50.7, 1, "98% Os 5d"], [8.7, 26.5, 1, "61% Os 6s, 30% Os 5d"], [8.8, 52.4, 1, "97% Os 5d"], [9.5, 53.5, 1, "94% Os 5d"], [9.9, 53.5, 2, "94% Os 5d"], [11.3, 37.4, 1, "57% C 2p, 30% Os 5d"], [11.9, 40.1, 1, "47% C 2p, 41% Os 5d"], [14.3, 26.6, 3, "57% C 2p, 35% H 1s"], [14.6, 27.4, 1, "54% C 2p, 33% H 1s"], [22.2, 35.0, 2, "52% C 2s, 40% H 1s"], [54.0, 57.1, 3, "100% Os 5p", "DFT's"], [56.5, 56.5, 3, "99% Os 5p", "DFT's"], [96.0, 43.5, 2, "99% Os 5s", "DFT's"], [279.4, 435.5, 2, "99% C 1s", "DFT's"]], "BEB_cross_section_Å²": {"8 eV": 0.198, "10 eV": 0.998, "12 eV": 2.15, "15 eV": 3.87, "20 eV": 6.42, "30 eV": 9.35, "50 eV": 11.2, "70 eV": 11.3, "100 eV": 10.7, "200 eV": 8.23, "500 eV": 4.75, "1000 eV": 2.86}, "its_peak": {"eV": 62, "Å²": 11.3}, "BEB_rate_coefficient_for_Maxwellian_electrons_m³_per_s": {"kT = 2 eV": 1.2e-15, "kT = 3 eV": 6.1e-15, "kT = 5 eV": 2.7e-14, "kT = 10 eV": 1.1e-13}, "agreement": "Its first level, at 7.22 eV, is 7% below ωB97M-V's vertical ionisation energy without its spin–orbit shift. Its peak is 20% above that on Hartree–Fock's levels, and its rate at kT = 3 eV is 55% above theirs."}, "in_ωB97M-V": {"dipole_moment_D": 0.46, "mean_polarisability_Å³": 10.6}, "atoms_in_ωB97X-D3(BJ)_Å": "Os 0.000 0.000 0.000; C 0.801 -0.529 1.762; H 0.879 -1.621 1.810; H 1.794 -0.076 1.835; H 0.160 -0.167 2.573", "run_times": ["ωB97X-D3(BJ) relaxations of a neutral species, with its vibrations, and its single points in four functionals and with spin–orbit coupling, and its ions at that structure, its Hartree–Fock orbitals and its dipole in small fields, in PySCF (5 atoms): 766 s on 4 vCPUs (AMD EPYC).", "ωB97X-D3(BJ) single points of a neutral and its cation, with the neutral's Hartree–Fock orbitals and G0W0 levels, in PySCF (5 atoms): 23 s on 4 vCPUs (AMD EPYC)."]}